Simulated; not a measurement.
{"formula": "SrTiO3", "space_group": "Pm-3m", "property": "a dopant's or impurity's charge states, levels and formation energy", "of": {"defect": "Al on Sr's site"}, "series": ["Guests on Sr's site in SrTiO3 (Pm-3m)", "Al on Sr's site in different crystals"], "results": {"r²SCAN": {"method": {"name": "r²SCAN supercell at one k-point, searched from several starting structures in PBEsol, corrected for its size, and set against HSE06's band edges, with the energies of the states that are stable or nearly so from a larger supercell of 130 atoms", "program": "VASP 6.6.1 for the supercells and the alignment of the band edges, and our DFT code for the host's permittivities, gap in HSE06 and competing phases, with our own scripts for the search, the relaxations and the size correction", "known_error": "As it's run here, 16 levels of single donors were 0.12 eV from measured ones on average, or 39% of their mean depth. It gave no value for 4 more, which may be the harder ones. The tests of the method as it's run here weren't blind: the calculation, and our rules for which values count, were refined after results on those cases had been seen, though nothing was fitted to them. With earlier builds and no larger supercell, a blind test missed our pass mark on 20 donors, whose depths were 0.15 eV from measured ones on average (75% of the mean depth). Formation energies were checked only for 8 interstitial 3d metals in Si, and were 0.43 eV (16%) from measured ones on average, and mostly too low.", "formation_energies": "They are VASP's, all shifted by under 0.01 eV, which is our DFT code's difference from it on single points at a charge of +1, each with its own elements. That is because VASP's PAW files here are lighter."}, "values": {"host_band_gap_in_HSE06_eV": 3.33, "stable_charges": [1, 0], "transition_levels": [{"charges": "+1/0", "rests_on": "a hydrogen-like model with r²SCAN's band mass", "above_valence_band_eV": 3.33, "below_conduction_band_eV": 0.0, "kind": "shallow donor"}], "formation_energy_with_fermi_level_at_valence_band_top_eV": {"+1": -1.22, "0": 2.11}, "formation_energy_with_fermi_level_in_mid_gap_eV": 0.44, "growth_for_these_energies": {"favours_the_defect": "most", "chemical_potentials_from_elements_at_0_K_eV": {"Al": -1.8, "Sr": -2.83}, "in_equilibrium_with": ["solid Sr₂Ti₁₃O₂₂ (structure by analogy)", "solid Al₂O₃ from the Materials Project", "solid SrTi₁₁O₂₀ from the Materials Project"]}}, "bader_charges": {"method": "Bader's partition of r²SCAN's density in our DFT code, on VASP's structures and spins, in units of e. They are usually much smaller than formal charges.", "by_the_cell's_charge": {"+1": {"guest": 2.57, "atom_that_it_replaces": 1.63, "nearest_neighbours": [{"element": "O", "count": 5, "mean_charge": -1.45, "in_the_perfect_crystal": -1.32}]}}}, "second_code": {"method": "Our DFT code repeated the stable states in r²SCAN as single points on VASP's structures and spins, with its own PAW files and its own energies of the elements. It then searched each for a lower electronic state, with the spin free and the atoms held. The structures, the band edges, any change in a larger supercell and any hydrogen-like estimate are taken from the first calculation, so those aren't checked.", "formation_energy_from_the_elements_in_mid_gap": {"VASP_eV": 1.48, "dft_eV": 1.48, "difference_as_percent": -0.3}, "search_by_charge": {"+1": "It found no state more than 0.05 eV lower."}}}, "HSE06": {"method": {"name": "HSE06 supercell at one k-point, with the atoms relaxed from where r²SCAN left them after a search in PBEsol, and corrected for its size, with r²SCAN's changes of energy in a larger supercell of 130 atoms", "program": "Our DFT code, after the semilocal runs in VASP 6.6.1, with our own scripts for the search, the relaxations and the size correction", "known_error": "As it's run here, 19 levels of single donors were 0.10 eV from measured ones on average, or 32% of their mean depth. It gave no value for 1 more, which may be the harder ones. The tests of the method as it's run here weren't blind: the calculation, and our rules for which values count, were refined after results on those cases had been seen, though nothing was fitted to them. With an earlier build of VASP, no larger supercell and the atoms held, a blind test missed our pass mark on 20 donors, whose depths were 0.13 eV from measured ones on average (59% of the mean depth)."}, "values": {"host_band_gap_eV": 3.33, "stable_charges": [1, 0], "transition_levels": [{"charges": "+1/0", "rests_on": "a hydrogen-like model with r²SCAN's band mass", "above_valence_band_eV": 3.33, "below_conduction_band_eV": 0.0, "kind": "shallow donor"}]}}, "DD-RSH-CAM": {"method": {"name": "DD-RSH-CAM supercell at one k-point, with the atoms relaxed from where r²SCAN left them after a search in PBEsol, and corrected for its size, with r²SCAN's changes of energy in a larger supercell of 130 atoms", "program": "Our DFT code, after the semilocal runs in VASP 6.6.1, with our own scripts for the search, the relaxations and the size correction", "known_error": "As it's run here, 20 levels of single donors were 0.15 eV from measured ones on average, or 50% of their mean depth, and mostly too deep. The tests of the method as it's run here weren't blind: the calculation, and our rules for which values count, were refined after results on those cases had been seen, though nothing was fitted to them. With an earlier build of VASP, no larger supercell and the atoms held, a blind test missed our pass mark on 17 donors, whose depths were 0.19 eV from measured ones on average (79% of the mean depth)."}, "values": {"host_band_gap_eV": 4.27, "stable_charges": [1, 0], "transition_levels": [{"charges": "+1/0", "above_valence_band_eV": 3.91, "below_conduction_band_eV": 0.36}], "capture_of_a_carrier": {"charge_before": 0, "captures": "hole", "zero_phonon_line_eV": 3.91, "relaxation_energy_eV": 1.15, "mean_phonon_energy_meV": 82, "huang_rhys_factor": 14.1, "classical_barrier_to_nonradiative_capture_eV": 1.65, "emission_peak_if_radiative_eV": 2.75, "emission_width_at_300_K_eV": 0.75}}}}, "agreement": "The functionals r²SCAN, HSE06 and DD-RSH-CAM agree that this defect can turn positive (a donor level), and that it is stable at a charge of +1 and 0. A level counts here however deep it is, and needn't dope the crystal. The one level that can be compared is (+1/0): r²SCAN, HSE06 and DD-RSH-CAM put it 100%, 100% and 92% of the way up their gaps, and differ by 8% of the gap. In r²SCAN and HSE06 it is taken as shallow, with a hydrogen-like model's depth. These results aren't independent: the hybrids start from r²SCAN's structures and spins, or from each other's, and try no other charge, and r²SCAN takes HSE06's band edges.", "formation_energy_from_the_elements_in_mid_gap": {"about": "The guest comes from its element at 0 K, and any atom that it replaces returns to its own, so no compound limits their chemical potentials. The Fermi level is in the middle of HSE06's gap, and each method has its own lowest charge there. The elements have r²SCAN's structures and magnetic orders in each method, but for weak moments and moves worth under 0.05 eV, and any change that r²SCAN found in a larger supercell is added in each. Unless it's noted otherwise, the r²SCAN and rev-vdW-DF2 values are VASP's, shifted by our DFT code's difference from it on single points in r²SCAN. The HSE06 value comes from the same code and supercells as its levels, with no dispersion forces. The rev-vdW-DF2 value comes from single points in VASP on r²SCAN's structures and spins, at each charge within 0.5 eV of the lowest in r²SCAN. HSE06's and rev-vdW-DF2's formation energies haven't been checked against measurements.", "r²SCAN": {"program": "VASP, shifted towards our DFT code", "charge": 1, "energy_eV": 1.48}, "HSE06": {"program": "our DFT code", "charge": 1, "energy_eV": 1.15, "by_charge_with_fermi_level_at_valence_band_top_eV": {"+1": -0.51}}, "rev-vdW-DF2": {"program": "VASP, shifted towards our DFT code", "charge": 1, "energy_eV": 1.53}, "agreement": {"on_the_sign": "they agree", "spread_eV": 0.38, "spread_as_percent_of_the_mean_size": 27}}, "explaining_quantities": {"about": "These are for the first supercell, and the charges that came out stable, except those whose energy is only an estimate. Each functional relaxes from the last one's structure, and stops once it's predicted to gain under 8 meV more (16 in r²SCAN, after its first step), so distances may be a few hundredths of an Å off its own minimum, or still the last one's. One k-point can split bonds that should be equal, by as much as 6% for a soft centre in a narrow gap, and so a splitting of that size doesn't show a real distortion. A guest's move off its site may be false too. Orbitals are Kohn–Sham ones at the supercell's one k-point, which misses the band edges, and count from that functional's own valence-band top with no correction for the cell's charge, so they aren't transition levels. The nearest atoms needn't all be bonded.", "host_band_edges_on_r²SCAN's_structure_with_the_mean_potentials_aligned": {"r²SCAN": {"valence_band_top_eV": 0.0, "conduction_band_bottom_eV": 2.24}, "HSE06": {"valence_band_top_eV": -0.7, "conduction_band_bottom_eV": 2.63}}, "r²SCAN": {"moments_and_shares": "within VASP's atomic spheres", "nearest_atoms_of_the_replaced_atom_Å": {"O": [2.76, 2.76, 2.76, 2.76, 2.76, 2.76, 2.76, 2.76, 2.76, 2.76, 2.76, 2.76]}, "by_charge": {"+1": {"nearest_atoms_Å": {"O": [1.85, 1.89, 1.89, 1.9, 1.9, 3.28, 3.3], "Ti": [2.68, 2.68, 3.5], "Sr": [3.28, 3.29]}, "guest_off_its_site_Å": 1.17, "largest_move_of_a_host_atom_Å": 0.57, "the_cell's_moment_μB": 0, "highest_filled_orbital": {"eV": -0.35, "percent_on_the_guest": 0}, "lowest_empty_orbital": {"eV": 2.67, "percent_on_the_guest": 0}}}}, "HSE06": {"moments_and_shares": "Hirshfeld's and Voronoi's, in our DFT code", "nearest_atoms_of_the_replaced_atom_Å": {"O": [2.76, 2.76, 2.76, 2.76, 2.76, 2.76, 2.76, 2.76, 2.76, 2.76, 2.76, 2.76]}, "by_charge": {"+1": {"nearest_atoms_Å": {"O": [1.83, 1.9, 1.9, 1.9, 1.9, 3.3, 3.32], "Ti": [2.69, 2.69, 3.48], "Sr": [3.28, 3.29]}, "guest_off_its_site_Å": 1.17, "largest_move_of_a_host_atom_Å": 0.58, "the_cell's_moment_μB": 0, "highest_filled_orbital": {"eV": -0.4, "percent_on_the_guest": 0}, "lowest_empty_orbital": {"eV": 3.97, "percent_on_the_guest": 0}}}}, "DD-RSH-CAM": {"moments_and_shares": "Hirshfeld's and Voronoi's, in our DFT code", "nearest_atoms_of_the_replaced_atom_Å": {"O": [2.76, 2.76, 2.76, 2.76, 2.76, 2.76, 2.76, 2.76, 2.76, 2.76, 2.76, 2.76]}, "by_charge": {"+1": {"nearest_atoms_Å": {"O": [1.81, 1.9, 1.9, 1.9, 1.91, 3.29, 3.32], "Ti": [2.69, 2.69, 3.48], "Sr": [3.29, 3.3]}, "guest_off_its_site_Å": 1.17, "largest_move_of_a_host_atom_Å": 0.58, "the_cell's_moment_μB": 0, "highest_filled_orbital": {"eV": -0.39, "percent_on_the_guest": 0}, "lowest_empty_orbital": {"eV": 4.91, "percent_on_the_guest": 0}}, "0": {"nearest_atoms_Å": {"O": [1.82, 1.88, 1.9, 1.9, 1.91, 3.29, 3.34], "Ti": [2.65, 2.66, 3.51], "Sr": [3.25, 3.27]}, "guest_off_its_site_Å": 1.19, "largest_move_of_a_host_atom_Å": 0.58, "the_cell's_moment_μB": 1, "moment_on_the_guest_μB": 0.0, "highest_filled_orbital": {"eV": 2.15, "percent_on_the_guest": 0}, "lowest_empty_orbital": {"eV": 4.99, "percent_on_the_guest": 0}}}}}, "structure": {"host": {"relaxed_in": "r²SCAN", "relaxed_by": "our DFT code", "cell": {"a": 3.907}, "sites": [["Sr", "1a", 0, 0, 0], ["Ti", "1b", 0.5, 0.5, 0.5], ["O", "3c", 0, 0.5, 0.5]], "starting_structure": "a measured one from the Crystallography Open Database"}, "defect_in_r²SCAN": {"supercell_vectors_Å": [[3.907, 7.813, 3.907], [3.907, 3.907, -7.813], [-3.907, 7.813, -3.907]], "the_16_nearest_atoms_from_the_guest_by_charge_Å": {"+1": [["O", -1.32, -1.29, 0.01], ["O", -0.91, 0.83, 1.43], ["O", 0.84, -0.92, -1.42], ["O", -0.93, 0.83, -1.42], ["O", 0.83, -0.95, 1.42], ["Ti", -1.22, -1.23, -2.04], ["Ti", -1.22, -1.21, 2.06], ["Sr", 0.79, -3.18, 0.0], ["O", -1.05, 3.11, 0.0], ["Sr", -3.19, 0.81, 0.02], ["O", 3.14, -1.03, 0.0], ["Ti", 2.74, -1.12, 1.87], ["Ti", 2.76, -1.1, -1.87], ["Ti", -1.12, 2.75, 1.86], ["Ti", -1.14, 2.75, -1.89], ["O", 2.82, 0.84, 2.11]]}}}, "notes": {"on all the methods": ["The perfect crystal gains by a distortion that a defect or a carrier set off in another calculation, so it is probably unstable at 0 K. These numbers count from the undistorted form, and a state whose cell has taken up that distortion comes out too low.", "Charges from +1 to −1 were calculated, in a supercell of 60 atoms whose images lie 9.6 Å apart. There, at one mean-value k-point, away from Γ, VASP relaxed 25 defect structures with PBEsol, and then, with r²SCAN, the best at each charge that the defect held. A relaxation stops, often at its first step in the second functional, once it is predicted to gain under 4 meV more in the first or 8 meV in the second (16 after its first step), and that gain is counted. One that runs out of steps may have up to 50 meV left. The size correction (after Kumagai and Oba) uses a static permittivity taken as over 200. In our DFT code's perturbation theory with r²SCAN a polar vibration is imaginary, at 91i cm⁻¹, so the crystal has no static permittivity of its own, and that vibration is taken as real and very soft. Of the structures in PBEsol, 12 began from random distortions, at a charge of +1. Where PBEsol left other forms near the best there, the lowest few were relaxed in r²SCAN too. Last, one in PBEsol began from the best structure of a nearby charge. That stage, with its finds carried to nearby charges, lowered the first supercell's own state by 0.11 eV at +1.", "Only the nearest neighbours are listed, so longer bonds may be left out.", "Every value leaves out spin–orbit coupling, which in r²SCAN narrows the host's gap by 0.02 eV (1%).", "The host was relaxed with its symmetry kept. On a coarser k-mesh that both codes took, VASP's gap with the supercell's PAW files differs from our DFT code's in HSE06 by −0.077 eV (−2.3%), and in DD-RSH-CAM by −0.089 eV (−2.1%). The conduction-band bottom is set by our DFT code's gap, so depths below it from VASP's cells would change by as much against VASP's own.", "DD-RSH-CAM's share of exact exchange comes from the electronic permittivity in r²SCAN, and wasn't made self-consistent. Fitted to the screening in the random-phase approximation on r²SCAN's bands, its inverse range is 1.43 Å⁻¹.", "The search can still miss a lower structure. In 91 settled defects of a random sample, twelve further random starting structures at each charge that they held lowered the least energy at some Fermi level by over 0.1 eV in 11, in r²SCAN's first supercell. The median of those falls was 0.4 eV (17% of the gap), and the largest 1.9 eV. Counting unstable charges too, 27 of 424 states fell by over 0.1 eV. This record's values include no such further random structures.", "At a charge of +1, the stage with random starts replaced the search's earlier state, for a gain of under 0.5 eV. That earlier state didn't go on to any larger supercell or hybrid, where it could be the lower. ", "To scale any error here, 0.1 eV is 3% of this crystal's gap in HSE06. The tests and other runs of ours that the methods' notes cite mostly used earlier builds of the programs."], "on r²SCAN": ["Aligned by the mean electrostatic potential, HSE06's valence-band top lies 0.70 eV below r²SCAN's, and its conduction-band bottom 0.39 eV above r²SCAN's, whose gap is 2.24 eV with the supercell's settings. Unless it is said below, a deep level stays put while those edges move, so its depth changes by that edge's shift.", "With r²SCAN, VASP also relaxed the states that are stable or nearly so in a larger supercell, of 130 atoms whose images lie 12.4 Å apart, and corrected them likewise. That changed their energies by −0.17 eV at +1. The results include those changes, while the structures are the first cell's. Any other charge takes the change of the nearest one that was repeated. Counting from the valence-band top, the first cell alone gave (+1/0) shallow, under 0.01 eV from the conduction-band bottom by a hydrogen-like model. A still larger cell might move the formation energy by up to as much again, either way.", "The level (+1/0) is shallow: no deeper state of its electron was found by a search that began in PBEsol, and a hydrogen-like model with a calculated band mass of 0.89 free-electron masses binds it by under 0.01 eV.", "At a charge of +1, it has 5 O at 1.85 to 1.90 Å, where Sr had 12 O at 2.76 Å (of which 7 O are now 3.28 to 3.84 Å away), and lies 1.2 Å off the site.", "With the Fermi level at the valence-band top, the formation energy is 8.35 eV at a charge of −1. By these runs that charge is never stable, and in a larger cell the defect may not keep it.", "O₂ is taken as no richer than at 1000 K and 1 bar, and all else is at 0 K. With the Fermi level less than 1.22 eV above the valence-band top its energy is below zero, so it would form until it had pushed the Fermi level back.", "In such a compound of Ti, HSE06's gap may be too wide as well as too narrow, and the levels' depths err with it. The edges' error also passes into the formation energies of charged states, and of those with a shallow or localised carrier.", "The chemical potentials rest on energies at 0 K in r²SCAN, by our DFT code, of the elements, the host and any competing phases, each relaxed within its symmetry and searched for lower magnetic states in small cells. Those phases were picked from lists of known and predicted crystals by earlier calculations and learned potentials' estimates, so one may have been missed. Unmeasured cells that seem to be only the host with a little of the guest weren't counted.", "The potentials depend on a compound of which our lists have no measured structure. If it isn't really so stable, the defect would usually cost less."], "on HSE06": ["Our DFT code then relaxed the perfect cell and three of the defect's structures in HSE06, on the same lattice. The perfect cell's atoms hardly moved. The valence-band top is the perfect cell's highest level, moved by HSE06's step from its k-point to the true top, and the gap of 3.3 eV is HSE06's by our DFT code.", "At each structure's end our DFT code searched for a lower electronic state, with the net spin free. The atoms were held in that search, so it can miss a state that is lower only once they have moved. For the states that count it found none more than 0.03 eV lower.", "With r²SCAN, VASP also relaxed the states that are stable or nearly so in a larger supercell, of 130 atoms whose images lie 12.4 Å apart, and corrected them likewise. That changed their energies by −0.17 eV at +1. HSE06 wasn't run in that cell, and its energies at those charges are given the same changes. Any other charge takes the change of the nearest one that was repeated.", "As the Fermi level rises through the gap, the defect's charge goes from +1 to 0. (+1/0) is shallow: no deeper state of its electron was found, and a hydrogen-like model with a calculated band mass of 0.89 free-electron masses binds it by under 0.01 eV. No negative state was found to be stable in the gap.", "Counting from the valence-band top, the study from r²SCAN's energies, in the same gap, has (+1/0) shallow, under 0.01 eV from the conduction-band bottom by a hydrogen-like model.", "At a charge of +1, it has 5 O at 1.83 to 1.90 Å, where Sr had 12 O at 2.76 Å (of which 7 O are now 3.30 to 3.90 Å away), and lies 1.2 Å off the site.", "The defect's own relaxation in HSE06 gained 0.12 eV at +1, 0.25 eV at 0 and 0.00 eV at −1.", "A shallow level's depth isn't the hybrid's own, since the model takes the mass and permittivity that the study in r²SCAN used. In such a compound of Ti, HSE06's gap may be too wide as well as too narrow, and the levels' depths err with it."], "on DD-RSH-CAM": ["Our DFT code then relaxed the perfect cell and three of the defect's structures in DD-RSH-CAM, on the same lattice. The perfect cell's atoms hardly moved. The valence-band top is the perfect cell's highest level, moved by DD-RSH-CAM's step from its k-point to the true top, and the gap of 4.3 eV is DD-RSH-CAM's by our DFT code. DD-RSH-CAM's share of exact exchange falls from 100% at short range to 18% at long range, which is the inverse of the crystal's electronic permittivity, and is half way between at 0.3 Å. Where a band edge is made of d levels whose shell isn't full, DD-RSH-CAM's gap can be far too wide: by 1 to 3 eV in the monoxides from MnO to NiO (Liu et al., 2020, J. Phys.: Condens. Matter 32, 015502). In our tests it is 0.7 eV too wide in TiO₂, whose shell is empty, and in LiCoO₂, whose cobalt has no moment, it is 6.5 eV where HSE06 gives 4.2.", "At each structure's end our DFT code searched for a lower electronic state, with the net spin free. The atoms were held in that search, so it can miss a state that is lower only once they have moved. For the states that count it found none more than 0.03 eV lower.", "With r²SCAN, VASP also relaxed the states that are stable or nearly so in a larger supercell, of 130 atoms whose images lie 12.4 Å apart, and corrected them likewise. That changed their energies by −0.17 eV at +1. DD-RSH-CAM wasn't run in that cell, and its energies at those charges are given the same changes. Any other charge takes the change of the nearest one that was repeated.", "As the Fermi level rises through the gap, the defect's charge goes from +1 to 0. (+1/0) lies 3.91 eV above the valence-band top and 0.36 eV below the conduction-band bottom. No negative state was found to be stable in the gap.", "Counting from the valence-band top, the study from r²SCAN's energies, in HSE06's gap of 3.3 eV, has (+1/0) shallow, under 0.01 eV from the conduction-band bottom by a hydrogen-like model.", "At a charge of +1, it has 5 O at 1.81 to 1.91 Å, where Sr had 12 O at 2.76 Å (of which 7 O are now 3.29 to 3.93 Å away), and lies 1.2 Å off the site. At a charge of 0, with one unpaired electron and 82% of the atoms' spin on one Ti, it has 5 O at 1.82 to 1.91 Å, where Sr had 12 O at 2.76 Å (of which 7 O are now 3.29 to 3.92 Å away), and lies 1.2 Å off the site.", "The defect's own relaxation in DD-RSH-CAM gained 0.14 eV at +1, 0.65 eV at 0 and 0.01 eV at −1.", "At a charge of 0 the defect can capture a hole from the valence-band top, which frees 3.91 eV. The atoms then move, by 2.8 amu^½ Å in mass-weighted distance, and give 1.15 eV to phonons, so the emission peaks at 2.75 eV. Of that relaxation, 0.32 eV is the correction for the cell's size, mostly for the ions' polarisation beyond it. The motion and its forces are only those within the cell. By the forces that set off that motion, the phonons' mean energy is 82 meV, and so the Huang–Rhys factor is 14. That makes the band 0.72 eV wide at half its height in the cold, and 0.75 eV at 300 K. The two states' parabolas cross 1.6 eV up, which is the classical barrier to capture without light. Any error in DD-RSH-CAM's gap passes into these energies. The two charges' structures weren't found in matching places and orientations, and copies that are alike in the crystal can differ in energy in this supercell at its one k-point. So the final state was relaxed again from its copy nearest the initial structure, and ended 0.14 eV higher. The relaxation above is to the state as first found, and is unsure by at least that difference, which is 12% of it. Stiff modes rule the phonons' mean energy, so the Huang–Rhys factor is a lower bound. This hybrid's light, as it's calculated here, wasn't checked against measurement."]}, "run_times": ["HSE06 single point, with a search for lower states, in our DFT code (60 atoms): 207 s on 8 vCPUs (AMD EPYC).", "HSE06 relaxation, with a search for lower states, in our DFT code, 4 runs (60 atoms): 83 to 3,537 s each on 8 vCPUs (AMD EPYC, Intel Xeon).", "HSE06 band edges of the host in our DFT code (5 atoms): 6 s on 16 vCPUs (AMD EPYC).", "DD-RSH-CAM single point, with a search for lower states, in our DFT code, 2 runs (60 atoms): 164 to 386 s each on 8 vCPUs (AMD EPYC, Intel Xeon).", "DD-RSH-CAM relaxation, with a search for lower states, in our DFT code, 5 runs (60 atoms): 120 to 2,545 s each on 8 vCPUs (AMD EPYC, Intel Xeon).", "DD-RSH-CAM band edges of the host in our DFT code (5 atoms): 7 s on 16 vCPUs (AMD EPYC).", "HSE06 single point of a reference in our DFT code, 2 runs (1 atoms): 11 to 17 s each on 8 vCPUs (AMD EPYC).", "r²SCAN single point, with a search for lower states, in our DFT code, 2 runs (60 atoms): 43 to 57 s each on 8 vCPUs (AMD EPYC, Intel Xeon).", "r²SCAN single point of a reference in our DFT code, 2 runs (1 atoms): 3 s each on 8 vCPUs (AMD EPYC)."]}